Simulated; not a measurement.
{"formula": "Ca3N2", "space_group": "Ia-3", "property": "band gap under pressure", "method": {"name": "r²SCAN, from cells of slightly less and more volume with the shape and atoms relaxed, at 0 K", "program": "dft", "known_error": "In our tests of r²SCAN on nine mostly stiff crystals without moments, the gap's dE/d ln V was on average 1.0 eV from the measured one and its dE/dP 7 meV per GPa, though a soft crystal's error per GPa can be many times that."}, "notes": ["The remaining notes are on the crystal's structure and ground state.", "The gap in r²SCAN is typically 20 to 30% too narrow, by our tests."], "values": {"gap_slope_with_pressure_meV_per_GPa": 29.1, "gap_slope_with_log_volume_eV": -2.12, "least_direct_gap_slope_with_log_volume_eV": -2.03, "hydrostatic_bulk_modulus_GPa": 72.8}, "structure": {"cell": {"a": 11.402}, "sites": [["Ca", "48e", 0.096, 0.1396, 0.6326], ["N", "8a", 0, 0, 0], ["N", "24d", 0.2893, 0, 0.25]], "relaxed_in": "r²SCAN", "starting_structure": "a calculated one from the Materials Project"}, "ground_state": {"method": "r²SCAN", "program": "dft", "energy_above_hull_meV_per_atom": 0, "band_gap_eV": 1.54, "magnetic_order": "none"}, "notes_on_the_results": {"notes": ["With 2% less and more volume (steps of 0.02 in ln V), and the shape and atoms relaxed, the pressure changes by +1.52 and −1.39 GPa, which is a bulk modulus of 72.8 GPa.", "The r²SCAN gap changes by +41 meV when squeezed and by −44 meV when stretched, so dE/d ln V is −2.12 eV and dE/dP is 29.1 meV per GPa.", "The least direct gap changes by +39 meV when squeezed and by −42 meV when stretched, so its dE/d ln V is −2.03 eV and its dE/dP is 27.9 meV per GPa."]}, "run_times": {"this_property": ["r²SCAN relaxation in a fixed cell, 3 runs (40 atoms, 4×4×4 k-mesh): from 10 s (1 step) to 19 s (3 steps) on 16 vCPUs (AMD EPYC), summing to 44 s.", "r²SCAN single point with band energies, 3 runs (40 atoms, 3×3×3 k-mesh, bands at 18 k-points): 12 to 15 s each on 16 vCPUs (AMD EPYC), summing to 39 s.", "Together these used 22 vCPU-minutes."]}}